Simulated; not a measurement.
{"formula": "Au3Zn2In2", "space_group": "C2/m", "property": "orbital make-up of the electronic states", "method": {"name": "r²SCAN, with Löwdin's projections of the states", "program": "our DFT code", "known_error": "In our tests on 61 crystals, our DFT code and VASP agreed within 0.05 eV on a centre and 1 point on a share nine times in ten, but another choice of orbitals often changes a share by 10 to 60% of itself, and typically moves a centre by 0.1 eV, or by 0.3 for an early metal's d and 0.7 for a metal's p."}, "notes": ["Our DFT code projects the states on free atoms' orbitals, made orthogonal by Löwdin's method, and our own script averages over energy, so counts and shares are approximate.", "A shell's centre is the mean energy of the middle 80% of its filled states, over all its element's atoms, and its marks are the means around their 10% and 90% points. Its count includes its share of the bonds, so a formally empty shell has one too.", "In our tests against measurement (in arXiv:1505.05245 and arXiv:2007.11150), r²SCAN put the d states of Zn and Cd 1.6 to 3.2 eV too high.", "Energies are from the Fermi level, and states are counted down to −12 eV, or −17 for Zn 3d, In 5s and In 5p. A shell may have gaps between its marks, so its centre is a mean and needn't be a level. Weight in a distant band can pull a mark far out, and the centre too.", "Densities of states are of both spins, and are converged to about 5%, except beside narrow peaks and in dips. Those at the Fermi level are averaged over about 0.1 eV, so beside a steep edge they take in its tail.", "These states are calculated without spin–orbit coupling, which would split Au 5d and In 5p."], "caution": "Some of these results are doubtful; see the notes after them.", "structure": {"cell": {"a": 7.567, "b": 4.633, "c": 7.856, "beta": 102.84}, "sites": [["Au", "2a", 0, 0, 0], ["Au", "4i", 0.2332, 0, 0.756], ["Zn", "4i", 0.3815, 0, 0.1151], ["In", "4i", 0.1459, 0, 0.3827]], "relaxed_in": "r²SCAN", "starting_structure": "a calculated one from the Alexandria database"}, "values": {"filled_shells": {"Au 5d": {"electrons_per_atom": 9.7, "centre_eV": -5.24, "lower_mark_eV": -6.9, "upper_mark_eV": -3.9}, "Zn 3d": {"electrons_per_atom": 10.0, "centre_eV": -7.87, "lower_mark_eV": -8.2, "upper_mark_eV": -6.9}, "In 5s": {"electrons_per_atom": 1.3, "centre_eV": -5.89, "lower_mark_eV": -9.1, "upper_mark_eV": -1.1}, "In 5p": {"electrons_per_atom": 2.3, "centre_eV": -3.89, "lower_mark_eV": -8.0, "upper_mark_eV": -0.7}}, "states_at_the_fermi_level_per_eV_per_atom": 0.29, "mean_states_per_eV_per_atom_in_ranges_from_the_fermi_level": {"−1.5 to 0 eV": 0.29, "−0.3 to 0 eV": 0.29, "0 to 0.3 eV": 0.3, "0 to 1.5 eV": 0.3}, "shares_at_the_fermi_level_percent": {"In 5p": 35, "In 5s": 12, "Au 5d": 11, "Zn 3d": 1, "the rest": 41}, "states_at_the_fermi_level_per_eV_per_atom_of_its_element": {"Au 5d": 0.074, "Zn 3d": 0.006, "In 5s": 0.13, "In 5p": 0.36}}, "ground_state": {"method": "r²SCAN", "program": "our DFT code", "energy_above_hull_meV_per_atom": 72, "magnetic_order": "none"}, "notes_on_the_results": {"notes": ["Within 1.5 eV of the Fermi level the density of states, per eV and atom and averaged over about 0.1 eV, is highest (0.34) at +1.40 eV. Within 1.5 eV of the Fermi level it is lowest (0.27) at −1.20 eV.", "The rest of the states lies in shells that aren't named, such as most elements' outer s, or in no orbital, as between the atoms. At the Fermi level it is so large that the named shells are a poor description. Most metals' empty p shells aren't projected on, so their neighbours' counts and shares take in part of that weight."]}, "run_times": {"this_property": ["Our DFT code, r²SCAN single point with density of states (7 atoms, 405 k-points, 2,601-point k-mesh for the density of states): 21 s on 16 vCPUs (AMD EPYC)."]}}